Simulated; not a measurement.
{"formula": "Ca2SiSe4", "space_group": "Pnma", "property": "point defect", "of": {"defect": "Ca vacancy", "site": ["Ca", "4c", 0.2275, 0.25, 0.4767]}, "method": {"name": "r²SCAN+rVV10 supercell at one k-point, searched from several starting structures in PBEsol, corrected for its size, and set against HSE06's band edges", "program": "VASP 6.6.1, with our DFT code for the band edges and the permittivity, and pydefect 0.10.1 for the correction", "known_error": "This sort of defect wasn't checked systematically, but donors' levels deeper than 0.1 eV were 0.4 eV from measured ones on average, and anion vacancies' 0.6 eV, and localised holes were up to 0.8 eV too deep; formation energies were 0.5 eV off for Schottky and Frenkel pairs, nearly all in halides, and a like calculation of neutral oxygen vacancies was 0.8 eV off."}, "notes": ["Charges from +4 to −2 were calculated, in a supercell of 56 atoms whose images lie 10.7 Å apart. There, at one mean-value k-point, away from Γ, VASP relaxed 54 defect structures with PBEsol, and then, with r²SCAN+rVV10, the best at each charge that the defect held. A relaxation stops, often at its first step in the second functional, once it is predicted to gain under 4 meV more in the first or 8 meV in the second, and that gain is counted. One that runs out of steps may have up to 50 meV left. The size correction (after Kumagai and Oba) uses a static permittivity of 7.8 to 8.6 by axis. Of two sites it is on the one that is lowest at a charge of −2, by 0.21 eV in PBEsol. Its other charges were started only there, and on another site its levels may differ.", "The remaining notes are on the crystal's structure and ground state.", "The gap in r²SCAN+rVV10 is typically 20 to 30% too narrow, by our tests."], "caution": "Some of these results are doubtful; see the notes after them.", "values": {"host_band_gap_eV": 3.46, "stable_charges": null, "transition_levels": [{"charges": "+2/+1", "above_valence_band_eV": null, "below_conduction_band_eV": null}, {"charges": "+1/-1", "above_valence_band_eV": null, "below_conduction_band_eV": null}, {"charges": "-1/-2", "above_valence_band_eV": 1.49, "below_conduction_band_eV": 1.96, "kind": "hole localised at the defect"}], "formation_energy_with_fermi_level_at_valence_band_top_eV": {"+2": 1.17, "+1": null, "0": 2.35, "-1": 2.73, "-2": 4.22}, "formation_energy_with_fermi_level_in_mid_gap_eV": 0.76, "growth_for_these_energies": {"favours_the_defect": "most", "chemical_potentials_from_elements_at_0_K_eV": {"Ca": -4.67}, "in_equilibrium_with": ["the phases into which the crystal would decompose, in its place", "elemental Se", "solid CaSe from the Materials Project"]}, "opposite_growth": {"chemical_potentials_from_elements_at_0_K_eV": {"Ca": -3.92}, "in_equilibrium_with": ["the phases into which the crystal would decompose, in its place", "elemental Si", "solid CaSe from the Materials Project", "solid SiSe₂ (structure by analogy)"], "adds_to_formation_energy_eV": 0.76}, "unpaired_electrons": {"+2": 0, "-1": 1, "-2": 0}, "capture_of_a_carrier": {"charge_before": -1, "captures": "electron", "zero_phonon_line_eV": 1.96, "relaxation_energy_eV": 0.47, "mean_phonon_energy_meV": 28, "huang_rhys_factor": 16.6, "classical_barrier_to_nonradiative_capture_eV": 1.18, "emission_peak_if_radiative_eV": 1.49, "emission_width_at_300_K_eV": 0.38}}, "structure": {"cell": {"a": 14.038, "b": 8.527, "c": 6.521}, "sites": [["Ca", "4a", 0, 0, 0], ["Ca", "4c", 0.2275, 0.25, 0.4767], ["Si", "4c", 0.4074, 0.25, 0.9005], ["Se", "4c", 0.0586, 0.25, 0.7297], ["Se", "4c", 0.4085, 0.25, 0.2464], ["Se", "8d", 0.1702, 0.5399, 0.2606]], "relaxed_in": "r²SCAN+rVV10", "starting_structure": "a calculated one from the Materials Project"}, "ground_state": {"method": "r²SCAN+rVV10", "program": "our DFT code", "energy_above_hull_meV_per_atom": 8, "magnetic_order": "none"}, "notes_on_the_results": {"notes": ["Aligned by the mean electrostatic potential, HSE06's valence-band top lies 0.34 eV below r²SCAN+rVV10's, and its conduction-band bottom 0.28 eV above r²SCAN+rVV10's, whose gap is 2.84 eV with the supercell's settings. Unless it is said below, a deep level stays put while those edges move, so its depth changes by that edge's shift.", "The level (+1/−1) isn't settled: at a charge of +1, its electron might trap itself in so polar a crystal, and no distortion that would trap it was calculated. Whatever that state's energy, the charges +2 and 0 cross 0.59 eV above the valence-band top and 2.87 eV below the conduction-band bottom. At the level (−1/−2) the hole is localised on a pair of Se that were 3.60 Å apart. Its energy is taken from the orbital that it empties, in the distorted cell with that orbital filled, since r²SCAN would spread it out, and moves with the valence-band top from r²SCAN to HSE06.", "At a charge of −2, its 6 nearest Se (at first 2.89 to 2.96 Å away) move about 0.05 Å inwards. At a charge of +2, one Se atom nearby moves 2.8 Å, into the empty site, and then has 3 Se at 2.36 to 2.75 Å. At a charge of −1 the defect has the localised hole. It is shared by two Se, which close from 3.60 to 3.33 Å and hold 43% and 42% of its orbital.", "At a charge of 0 it or the atoms near it can rearrange, but the best such structure that was found misses being stable by 0.14 eV where it comes nearest: one Se atom nearby moves 1.3 Å towards the site, and then has 1 Si at 2.30 Å and 1 Se at 2.44 Å.", "These energies put the crystal 8 meV per atom above its competing phases of other formulas, which is within the functional's error, so it is taken as level with them, which narrows the chemical potentials' range or fixes them.", "At a charge of −1 the defect can capture an electron from the conduction-band bottom, which frees 1.96 eV. The atoms then move, by 3.0 amu^½ Å in mass-weighted distance, and give 0.47 eV to phonons, so the emission peaks at 1.49 eV. Of that relaxation, 0.12 eV is the correction for the cell's size, mostly for the ions' polarisation beyond it. The motion and its forces are only those within the cell. By the forces that set off that motion, the phonons' mean energy is 28 meV, and so the Huang–Rhys factor is 17. That makes the band 0.27 eV wide at half its height in the cold, and 0.38 eV at 300 K. The two states' parabolas cross 1.2 eV up, which is the classical barrier to capture without light. Any error in HSE06's gap passes into these energies. Stiff modes rule the phonons' mean energy, so the Huang–Rhys factor is a lower bound. In our tests in GaN, this method's emission peaks were 0.15 to 0.9 eV too low.", "At a charge of +4 at least one starting structure didn't settle, or rearranged the whole cell, and is left out. At a charge of 0 or above, the vacancy's holes can bond the anions around it in many ways. So further starting structures brought those anions together, or moved one towards the empty site. The most promising new structures, if any, were also relaxed in r²SCAN+rVV10, and count where it finds them clearly lower. A still lower one isn't ruled out.", "These further numbers aren't settled. A state at a charge of +1 isn't counted, since this method can't put a further, loosely held hole on the same footing as the trapped first one. If it is counted, then by r²SCAN+rVV10's own states, at +4, +3, +2, +1, 0, −1 and −2, without the trapped one, (+2/+1) lies 0.54 eV above the valence-band top, and (+1/0) lies 0.64 eV above the valence-band top.", "There is only a bound on the energy at a charge of +1, so the levels on either side aren't settled.", "These numbers aren't settled, and are only for information. The charges that came out stable are +2, −1 and −2. With the Fermi level at the valence-band top, the formation energy came out at 4.37 eV or less at a charge of +1. A bound isn't a run's energy, but that of the next charge with a weakly bound carrier added. Counted from the valence-band top, the runs put the level (+2/−1) at 0.52 eV.", "With the Fermi level less than 1.35 eV below the conduction-band bottom its energy is below zero, so it would form until it had pushed the Fermi level back.", "At a charge of +2 it has in effect become Se on Ca's site beside a vacancy of Se. No barrier to that change was calculated, so a plain vacancy may persist, with other levels. Only the nearest neighbours are listed, so longer bonds may be left out. HSE06 often makes so wide a gap too narrow, by a few tenths of an eV or, in the widest, by over 2 eV, so levels may lie further from one edge or both than is given, and one just inside the true gap may be missed. The edges' error also passes into the formation energies of charged states, and of those with a shallow or localised carrier.", "The remaining notes are on the crystal's structure and ground state.", "Learned potentials relaxed some other structures of this formula and put them higher, and DFT didn't calculate them, so one may still be lower."]}, "run_times": {"this_property": ["Our DFT code, r²SCAN single point (28 atoms, 12 k-points): 21 s on 4 vCPUs (AMD EPYC).", "Our DFT code, r²SCAN single point (28 atoms, 48 k-points): 18 s on 16 vCPUs (AMD EPYC).", "Our DFT code, r²SCAN single point with band energies, 3 runs (28 atoms, 12 k-points): from 12 s (bands at 12 k-points) to 42 s (bands at 80 k-points) on 16 vCPUs (AMD EPYC), summing to 78 s.", "Our DFT code, HSE06 single point with band energies (28 atoms, 18 k-points, bands at 3 k-points): 4.7 min on 32 vCPUs (AMD EPYC).", "Our DFT code, r²SCAN single point with band energies (28 atoms, 30 k-points, bands at 4 k-points): 15 s on 16 vCPUs (AMD EPYC).", "Our DFT code, r²SCAN DFPT Γ-point phonons, permittivity and Born charges with their ground state (28 atoms, 24 k-points, further k-points of its own for the field's response): 3.1 min on 16 vCPUs (AMD EPYC).", "pydefect, finite-size charge corrections, 57 runs: 2 to 4 s each on 4 vCPUs (AMD EPYC), summing to 2.7 min.", "Its runs, timed or not, include those on the perfect crystal, and any on an element, but not those behind its hull of competing phases."]}}